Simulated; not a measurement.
{"formula": "Co2Ge3S3", "space_group": "R-3", "property": "electronic permittivity and Born charges", "method": {"name": "HSE06 perturbation theory, with the ions held, on the structure from r²SCAN", "program": "dft", "known_error": "In our tests of HSE06 on 19 crystals without moments, the electronic permittivity was typically 2% from the measured one, and at worst 35% too low."}, "notes": ["The indices and the reflectance, at normal incidence, hold well below the gap and above the vibrations, and the polarisability is by Clausius and Mossotti's relation. A single permittivity is a mean over directions, and the single index and the reflectance follow from the mean electronic permittivity. The principal indices are listed lowest first, and the birefringence is their spread.", "Tensors have x along a and y in the plane of a and b, and a Born tensor is that of the atom at its site's listed position, with a row for each direction of the field. An element's sites are numbered in the structure's order.", "The structure's stability wasn't tested in HSE06."], "caution": "Some of these results are doubtful; see the notes after them.", "values": {"electronic_permittivity": 13.2, "refractive_index": 3.63, "principal_refractive_indices": [3.593, 3.655, 3.655], "birefringence": 0.062, "reflectance_below_the_gap": 0.323, "electronic_polarisability_Å3_per_formula_unit": 24.5, "electronic_permittivity_tensor": [[13.4, 0, 0], [0, 13.4, 0], [0, 0, 12.9]], "born_charges_e": [{"site": "Co1", "mean": -3.04, "tensor": [[-3.06, 0.01, 0], [-0.01, -3.06, 0], [0, 0, -2.98]]}, {"site": "Co2", "mean": -2.95, "tensor": [[-2.87, 0.01, -0.1], [0.07, -2.99, 0.18], [0.01, 0.1, -2.98]]}, {"site": "Ge1", "mean": 2.93, "tensor": [[3.78, 0.17, 0.23], [0.23, 2.48, 0.2], [0.17, 0.58, 2.52]]}, {"site": "Ge2", "mean": 2.89, "tensor": [[2.6, 0, 0.43], [-0.03, 2.94, -0.5], [0.77, -0.72, 3.13]]}, {"site": "S1", "mean": -0.91, "tensor": [[-0.58, 0.03, -0.02], [-0.11, -1.11, 0.16], [0.17, -0.37, -1.04]]}, {"site": "S2", "mean": -0.95, "tensor": [[-1.1, -0.07, 0.39], [-0.03, -1.1, -0.33], [-0.19, 0.18, -0.63]]}]}, "structure": {"cell": {"a": 11.304, "c": 13.877}, "sites": [["Co", "6c", 0, 0, 0.2447], ["Co", "18f", 0.0004, 0.4981, 0.7563], ["Ge", "18f", 0.0109, 0.8376, 0.3396], ["Ge", "18f", 0.0602, 0.4557, 0.6057], ["S", "18f", 0.0189, 0.8381, 0.8345], ["S", "18f", 0.0538, 0.4529, 0.1002]], "relaxed_in": "r²SCAN", "starting_structure": "a calculated one from the Materials Project"}, "ground_state": {"method": "r²SCAN", "program": "dft", "energy_above_hull_meV_per_atom": 0, "magnetic_order": "none"}, "notes_on_the_results": {"notes": ["Where the gap without exact exchange is narrow or closed, as it is here, HSE06's electronic permittivity can be far off.", "The remaining notes are on the crystal's structure and ground state.", "At its size, the gap in r²SCAN is typically 20 to 40% too narrow, by our tests, and can be under half the real one."]}, "run_times": {"this_property": ["HSE06 single point (32 atoms, 3×3×3 k-mesh): 82 s on 16 vCPUs (Intel Xeon).", "HSE06 DFPT permittivity and Born charges with their ground state (32 atoms, 3×3×3 k-mesh, further k-points of its own for the field's response): 7.3 min on 32 vCPUs (Intel Xeon).", "Together these used 4.2 vCPU-hours."]}}